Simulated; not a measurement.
{"series": "surface segregation, as the crystal changes (dopant: Ga; face: (110); cover: Cl)", "what_changes": "the crystal", "about": "These values are gathered from the members' own records, and the series may have further members that aren't given here. A pair of members is compared in the methods that have both. The methods disagree on it if two put it in opposite orders, each by more than any stated margin, and it's otherwise too close to tell if one is within that margin. Signs are counted likewise. A percentage is null where the mean size is within the margin. Agreement between methods doesn't show that they're right.", "quantities": [{"quantity": "the segregation energy from a deep layer to the lowest site in the outermost layer of the atoms that it replaces, with any cover left in place, in eV", "methods_and_checks": ["Plane-wave PAW DFT on slabs in the DFT code, with no zero-point terms. The structures were relaxed with r²SCAN+rVV10, and any other method is a single point on those. This sort of step missed our check against measurements. Against 6 measured segregation enthalpies on Si(001) and Ge(001), r²SCAN+rVV10 was off by 0.29 eV on average (53% of their mean size), and too low in 4. On the same structures the error was 0.30 eV (53%) in HSE06-D3(BJ), 0.26 eV (47%) in rev-vdW-DF2, 0.28 eV (51%) in RPBE. Of 9 differences over 0.3 eV between those cases, r²SCAN+rVV10 had the right sign in 8, and was off by 0.39 eV (72%) on average. The references are all one laboratory's, from growth that may not have reached equilibrium, and no compound was checked. RPBE has no dispersion term, so can put a state that dispersion binds, as it does a large adsorbed molecule, far too high. The methods' agreement is therefore also counted without it. "], "members": [{"member": "Ge", "note": "The program warned of one of its states in HSE06-D3(BJ).", "r²SCAN+rVV10": -0.12, "HSE06-D3(BJ)": 0.01, "rev-vdW-DF2": -0.23, "RPBE": -0.15}, {"member": "Si", "r²SCAN+rVV10": 0.1, "HSE06-D3(BJ)": 0.07, "rev-vdW-DF2": 0.07, "RPBE": 0.1}], "agreement": {"margin": 0.03, "all methods but RPBE": {"on_each_member's_sign": {"agree": 1, "disagree": 0, "too_close_to_tell": 1}, "on_each_pair's_order": {"agree": 1, "disagree": 0}}, "all methods": {"on_each_member's_sign": {"agree": 1, "disagree": 0, "too_close_to_tell": 1}, "on_each_pair's_order": {"agree": 1, "disagree": 0}}, "HSE06-D3(BJ) against r²SCAN+rVV10": {"on_each_member's_sign": {"agree": 1, "disagree": 0, "too_close_to_tell": 1}, "on_each_pair's_order": {"agree": 1, "disagree": 0}, "mean_difference": 0.05, "mean_absolute_difference_as_percent_of_the_mean_size": 72.7, "mean_absolute_difference_in_changes_between_members_as_percent_of_their_mean_size": 72.7}, "rev-vdW-DF2 against r²SCAN+rVV10": {"on_each_member's_sign": {"agree": 2, "disagree": 0}, "on_each_pair's_order": {"agree": 1, "disagree": 0}, "mean_difference": -0.07, "mean_absolute_difference_as_percent_of_the_mean_size": 63.6, "mean_absolute_difference_in_changes_between_members_as_percent_of_their_mean_size": 36.4}, "RPBE against r²SCAN+rVV10": {"on_each_member's_sign": {"agree": 2, "disagree": 0}, "on_each_pair's_order": {"agree": 1, "disagree": 0}, "mean_difference": -0.015, "mean_absolute_difference_as_percent_of_the_mean_size": 13.6, "mean_absolute_difference_in_changes_between_members_as_percent_of_their_mean_size": 13.6}}}, {"quantity": "the segregation energy from a deep layer to the lowest site in the second outermost layer of the atoms that it replaces, with any cover left in place, in eV", "methods_and_checks": ["Plane-wave PAW DFT on slabs in the DFT code, with no zero-point terms. The structures were relaxed with r²SCAN+rVV10, and any other method is a single point on those. This sort of step missed our check against measurements. Against 6 measured segregation enthalpies on Si(001) and Ge(001), r²SCAN+rVV10 was off by 0.29 eV on average (53% of their mean size), and too low in 4. On the same structures the error was 0.30 eV (53%) in HSE06-D3(BJ), 0.26 eV (47%) in rev-vdW-DF2, 0.28 eV (51%) in RPBE. Of 9 differences over 0.3 eV between those cases, r²SCAN+rVV10 had the right sign in 8, and was off by 0.39 eV (72%) on average. The references are all one laboratory's, from growth that may not have reached equilibrium, and no compound was checked. RPBE has no dispersion term, so can put a state that dispersion binds, as it does a large adsorbed molecule, far too high. The methods' agreement is therefore also counted without it. "], "members": [{"member": "Ge", "r²SCAN+rVV10": -0.03, "HSE06-D3(BJ)": 0.08, "rev-vdW-DF2": -0.14, "RPBE": -0.06}, {"member": "Si", "note": "The program warned of one of its states in HSE06-D3(BJ).", "r²SCAN+rVV10": 0.02, "HSE06-D3(BJ)": 0.1, "rev-vdW-DF2": -0.01, "RPBE": 0.05}], "agreement": {"margin": 0.03, "all methods but RPBE": {"on_each_member's_sign": {"agree": 0, "disagree": 1, "too_close_to_tell": 1}, "on_each_pair's_order": {"agree": 0, "disagree": 0, "too_close_to_tell": 1}}, "all methods": {"on_each_member's_sign": {"agree": 0, "disagree": 1, "too_close_to_tell": 1}, "on_each_pair's_order": {"agree": 0, "disagree": 0, "too_close_to_tell": 1}}, "HSE06-D3(BJ) against r²SCAN+rVV10": {"on_each_member's_sign": {"agree": 0, "disagree": 0, "too_close_to_tell": 2}, "on_each_pair's_order": {"agree": 0, "disagree": 0, "too_close_to_tell": 1}, "mean_difference": 0.095, "mean_absolute_difference_as_percent_of_the_mean_size": null, "mean_absolute_difference_in_changes_between_members_as_percent_of_their_mean_size": 60.0}, "rev-vdW-DF2 against r²SCAN+rVV10": {"on_each_member's_sign": {"agree": 0, "disagree": 0, "too_close_to_tell": 2}, "on_each_pair's_order": {"agree": 1, "disagree": 0}, "mean_difference": -0.07, "mean_absolute_difference_as_percent_of_the_mean_size": null, "mean_absolute_difference_in_changes_between_members_as_percent_of_their_mean_size": 160.0}, "RPBE against r²SCAN+rVV10": {"on_each_member's_sign": {"agree": 0, "disagree": 0, "too_close_to_tell": 2}, "on_each_pair's_order": {"agree": 1, "disagree": 0}, "mean_difference": 0.0, "mean_absolute_difference_as_percent_of_the_mean_size": null, "mean_absolute_difference_in_changes_between_members_as_percent_of_their_mean_size": 120.0}}}, {"quantity": "the segregation energy from a deep layer to a bare top site, whose covering atom goes to the gas as half a molecule, in eV", "methods_and_checks": ["Plane-wave PAW DFT on slabs in the DFT code, with no zero-point terms. The structures were relaxed with r²SCAN+rVV10, and any other method is a single point on those. This sort of step missed our check against measurements. Against 6 measured segregation enthalpies on Si(001) and Ge(001), r²SCAN+rVV10 was off by 0.29 eV on average (53% of their mean size), and too low in 4. On the same structures the error was 0.30 eV (53%) in HSE06-D3(BJ), 0.26 eV (47%) in rev-vdW-DF2, 0.28 eV (51%) in RPBE. Of 9 differences over 0.3 eV between those cases, r²SCAN+rVV10 had the right sign in 8, and was off by 0.39 eV (72%) on average. The references are all one laboratory's, from growth that may not have reached equilibrium, and no compound was checked. RPBE has no dispersion term, so can put a state that dispersion binds, as it does a large adsorbed molecule, far too high. The methods' agreement is therefore also counted without it. "], "members": [{"member": "Ge", "r²SCAN+rVV10": 1.2, "HSE06-D3(BJ)": 1.04, "rev-vdW-DF2": 0.98, "RPBE": 0.53}, {"member": "Si", "r²SCAN+rVV10": 1.12, "HSE06-D3(BJ)": 0.88, "rev-vdW-DF2": 0.98, "RPBE": 0.4}], "agreement": {"margin": 0.03, "all methods but RPBE": {"on_each_member's_sign": {"agree": 2, "disagree": 0}, "on_each_pair's_order": {"agree": 0, "disagree": 0, "too_close_to_tell": 1}}, "all methods": {"on_each_member's_sign": {"agree": 2, "disagree": 0}, "on_each_pair's_order": {"agree": 0, "disagree": 0, "too_close_to_tell": 1}}, "HSE06-D3(BJ) against r²SCAN+rVV10": {"on_each_member's_sign": {"agree": 2, "disagree": 0}, "on_each_pair's_order": {"agree": 1, "disagree": 0}, "mean_difference": -0.2, "mean_absolute_difference_as_percent_of_the_mean_size": 17.2, "mean_absolute_difference_in_changes_between_members_as_percent_of_their_mean_size": 100.0}, "rev-vdW-DF2 against r²SCAN+rVV10": {"on_each_member's_sign": {"agree": 2, "disagree": 0}, "on_each_pair's_order": {"agree": 0, "disagree": 0, "too_close_to_tell": 1}, "mean_difference": -0.18, "mean_absolute_difference_as_percent_of_the_mean_size": 15.5, "mean_absolute_difference_in_changes_between_members_as_percent_of_their_mean_size": 100.0}, "RPBE against r²SCAN+rVV10": {"on_each_member's_sign": {"agree": 2, "disagree": 0}, "on_each_pair's_order": {"agree": 1, "disagree": 0}, "mean_difference": -0.695, "mean_absolute_difference_as_percent_of_the_mean_size": 59.9, "mean_absolute_difference_in_changes_between_members_as_percent_of_their_mean_size": 62.5}}}]}